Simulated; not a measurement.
{"formula": "CuInS2", "space_group": "P-4m2", "property": "vacancy", "of": {"defect": "S vacancy", "charge": 0}, "method": {"name": "r²SCAN supercell, relaxed in a fixed cell", "program": "dft", "known_error": "In 25 pure metals the vacancy's energy was 0.3 eV from the measured one on average and up to 1.1 eV off, and five vacancies other than O's in compounds with a gap were 0.2 to 1.1 eV too low; no alloy or metallic compound was checked, and of magnetic compounds only two oxides, whose O vacancies were 0.3 and 0.9 eV too high."}, "notes": ["It is in a supercell of 64 atoms that repeats every 11.1 Å.", "In the compound the chemical potential of S is at most its element's, and wherever it is lower, the vacancy costs less by as much.", "Only the neutral defect was calculated, though in a crystal with a gap a charged one may cost less.", "The remaining notes are on the crystal's structure and ground state.", "r²SCAN puts Cu's and Ag's filled d levels too high, so such a compound's gap is typically 0.6 to 1.1 eV too narrow, and can close."], "structure": {"cell": {"a": 3.932, "c": 5.489}, "sites": [["Cu", "1a", 0, 0, 0], ["In", "1c", 0.5, 0.5, 0.5], ["S", "2g", 0, 0.5, 0.222]], "relaxed_in": "r²SCAN", "starting_structure": "a calculated one from the Open Quantum Materials Database"}, "values": {"formation_energy_with_its_atom_put_in_its_element_eV": 2.18, "the_same_with_no_atom_moved_eV": 3.4, "element_as": "orthorhombic S₈ (space group Fddd)", "change_of_net_moment_muB": 0.0}, "ground_state": {"method": "r²SCAN", "program": "dft", "energy_above_hull_meV_per_atom": 0, "magnetic_order": "none"}, "notes_on_the_results": {"notes": ["Relaxing moves the nearest atoms: 2 Cu by 0.56 Å outwards on average; 2 In by 0.44 Å inwards on average. The distances that shorten by 0.4 Å or more, to under 3.6 Å, are 1 In–In from 3.93 to 2.98 Å, 4 Cu–In from 3.91 to 3.48 Å and 2 Cu–Cu from 3.93 to 3.53 Å.", "The crystal's gap in r²SCAN is 0.32 eV, and the vacancy leaves no level deep in it, and no free electrons or holes. Its filled levels lie in the valence band or near it, so any electrons that it frees have gone there.", "A learned potential (PET-OMat) gave DFT its first guess. It also pushed the atoms around this vacancy to look for other minima, and the lowest that it reached in that way led DFT to the same energy as another starting structure. From the undistorted crystal, DFT reached the same energy."]}, "run_times": {"this_property": ["The learned potential PET-OMat, relaxations of a supercell with a vacancy (63 atoms, 1 defect position): 38 s on 16 vCPUs (AMD EPYC).", "r²SCAN relaxation in a fixed cell, 4 runs (2×2×2 k-mesh): from 96 s (63 atoms, 5 steps) to 6.1 min (63 atoms, 9 steps) on 16 vCPUs, summing to 13 min.", "r²SCAN single point, 8 runs (63 atoms): from 29 s (2×2×2 k-mesh) to 2.7 min (2×2×2 k-mesh, spin-polarised) on 16 vCPUs, summing to 13 min.", "r²SCAN single point (4 atoms, 128 k-points): 2 s on 4 vCPUs (Intel Xeon).", "Together these used 7.0 vCPU-hours.", "Its runs, timed or not, include those on the perfect crystal, but not any shared ones behind its element's energy."]}}